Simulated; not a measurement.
{"formula": "Ta4OTe9I4", "space_group": "C2/c", "property": "effective masses", "method": {"name": "r²SCAN+rVV10 without spin–orbit coupling or phonons, as the bare bands' conductivity masses, averaged over each edge's carriers at 300 K", "program": "The DFT code and BoltzTraP2 26.3.1"}, "notes": ["A carrier's mass is the harmonic mean over directions.", "The distance to the next band is the least at one k-point, among the states within 0.1 eV of the edge.", "Spin–orbit coupling on its heavy atoms can change the masses markedly.", "Coordinates of k are in the reciprocal axes of the conventional cell.", "The remaining notes are on the crystal's structure and ground state.", "Without spin–orbit coupling, a narrow gap in r²SCAN+rVV10 of a compound of Sb, Te, Hg or Tl can be too wide as well as too narrow."], "caution": "Some of these results are doubtful; see the notes after them.", "structure": {"cell": {"a": 21.957, "b": 6.208, "c": 20.332, "beta": 122.39}, "sites": [["Ta", "8f", 0.0642, 0.0516, 0.3627], ["Ta", "8f", 0.0764, 0.288, 0.2376], ["O", "4e", 0, 0.104, 0.25], ["Te", "4e", 0, 0.648, 0.25], ["Te", "8f", 0.0187, 0.3516, 0.4284], ["Te", "8f", 0.0623, 0.0127, 0.6273], ["Te", "8f", 0.1709, 0.3568, 0.4033], ["Te", "8f", 0.1818, 0.011, 0.8374], ["I", "8f", 0.1412, 0.2021, 0.9966], ["I", "8f", 0.1763, 0.4599, 0.7251]], "relaxed_in": "r²SCAN+rVV10", "starting_structure": "a measured one from the Crystallography Open Database"}, "values": {"electron_mass_mₑ": 2.8, "electron_masses_by_direction_mₑ": {"at 2° from a": 1.8, "along b": 2.0, "at 2° from the normal to the ab plane": 22}, "electron_density_of_states_mass_mₑ": 3.2, "effective_density_of_conduction_states_at_300_K_per_cm3": 1.4e+20, "conduction_bottom_at": "Γ", "distance_to_the_next_conduction_band_eV": 0.0, "hole_mass_mₑ": 1.6, "hole_masses_by_direction_mₑ": {"at 9° from the normal to the ab plane": 0.68, "along b": 4.5, "at 9° from a": 6.8}, "hole_density_of_states_mass_mₑ": 3.7, "effective_density_of_valence_states_at_300_K_per_cm3": 1.8e+20, "valence_top_at": "near k = (0, 0.19, 0)", "distance_to_the_next_valence_band_eV": 0.0}, "ground_state": {"method": "r²SCAN+rVV10", "program": "dft", "energy_above_hull_meV_per_atom": 28, "magnetic_order": "none"}, "notes_on_the_results": {"notes": ["The gap of these bands, 0.61 eV, is well under HSE06's with spin–orbit coupling, 1.07, so their edges may be other states than the real ones, or have other shapes.", "The remaining notes are on the crystal's structure and ground state.", "The ground state's band edges weren't searched for again with spin–orbit coupling, so its gap with that may be too wide."], "on_the_method": {"known_error": "These bands' gap is far from HSE06's, which our tests don't cover, and a light band's mass can then be off by a factor of two or more."}}, "run_times": {"this_property": ["r²SCAN+rVV10 single point with band energies, 7 runs (36 atoms, 20 k-points): from 23 s (bands at 1 k-point) to 7.0 min (bands at 320 k-points) on 16 vCPUs (Intel Xeon), summing to 23 min.", "BoltzTraP2, band interpolation and Boltzmann transport (36 atoms, 8 bands, 453 irreducible k-points): 7 s on 4 vCPUs (AMD EPYC).", "Together these used 6.2 vCPU-hours."]}}